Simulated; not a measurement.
{"formula": "Cu2Co3Mn3O16", "space_group": "Cm", "property": "magnetic ground state among collinear orders", "method": {"name": "r²SCAN+U (U = 2.3 eV on Co and 1.7 eV on Mn)", "program": "dft", "known_error": "On oxides and halides with a U in our tests, it told rightly whether a magnet has a net moment or is an antiferromagnet in 158 of 184, missed measured ordered moments by 0.3 μB on average, and gave an order to 10 of 11 that really have none. Its competing phases and elements may have used any of our builds. Put on one zero, their energies agreed within 0.13 meV per atom in nine of ten, but about one magnetic run in fifty ended in another state."}, "notes": ["The moments are spins alone, and a site's is that within a sphere whose radius is about 0.4 of its atom's shortest bond.", "A label such as Cu1 counts that element's sites, in the structure's order.", "r²SCAN binds monovalent Cu in oxides too weakly against divalent Cu and the metal, by about 0.1 eV for each Cu atom in our test against measurement. So it makes Cu₂O unstable against CuO and Cu, though the real one is stable."], "caution": "Some of these results are doubtful; see the notes after them.", "structure": {"cell": {"a": 9.736, "b": 5.607, "c": 8.76, "beta": 92.89}, "sites": [["Cu", "2a", 0, 0, 0], ["Cu", "2a", 0.3319, 0, 0.4982], ["Co", "2a", 0.4986, 0, 0.7783], ["Co", "4b", 0.0873, 0.2509, 0.2767], ["Mn", "2a", 0.8401, 0, 0.2716], ["Mn", "4b", 0.2472, 0.2471, 0.7733], ["O", "2a", 0.0075, 0, 0.3846], ["O", "2a", 0.1441, 0, 0.1494], ["O", "2a", 0.1754, 0, 0.6494], ["O", "2a", 0.3346, 0, 0.8851], ["O", "2a", 0.5138, 0, 0.3756], ["O", "2a", 0.6595, 0, 0.6659], ["O", "2a", 0.6671, 0, 0.166], ["O", "2a", 0.8347, 0, 0.8814], ["O", "4b", 0.0841, 0.258, 0.8803], ["O", "4b", 0.2543, 0.2505, 0.3797], ["O", "4b", 0.4022, 0.2159, 0.6462], ["O", "4b", 0.4281, 0.2744, 0.1486]], "relaxed_in": "r²SCAN+U (U = 2.3 eV on Co and 1.7 eV on Mn)", "starting_structure": "a calculated one from the Materials Project"}, "values": {"magnetic_order": "ferrimagnetic", "kind_of_order_is_decided_in_this_method": false, "net_moment_μB_per_formula_unit": 6.0, "magnetisation_T": 0.29, "site_moments_μB": {"Cu1": -0.37, "Cu2": -0.29, "Co1": -0.67, "Co2": [0.92, -0.79], "Mn1": 2.59, "Mn2": [2.6, 2.57], "O2": -0.05, "O3": -0.42, "O5": -0.12, "O6": 0.04, "O8": 0.04, "O9": [-0.13, -0.24], "O10": [0.08, -0.03], "O11": [-0.12, -0.16], "O12": [-0.1, -0.4]}, "list_of_orders": [{"order": "spins opposed in none of the Mn2–Mn2 pairs at 2.78 Å, none of the Co2–Mn1 pairs at 2.78 Å, half of the Co1–Mn2 pairs at 2.81 Å and none of the Cu2–Mn1 pairs at 3.44 Å (0.4 μB on Cu)", "energy_meV_per_magnetic_atom": -15.3}, {"order": "spins opposed in none of the Mn2–Mn2 pairs at 2.78 Å, none of the Co2–Mn1 pairs at 2.78 Å, half of the Co1–Mn2 pairs at 2.81 Å and all of the Cu2–Mn1 pairs at 3.44 Å (0.5 μB on Cu)", "energy_meV_per_magnetic_atom": -14.9}, {"order": "spins opposed in none of the Mn2–Mn2 pairs at 2.78 Å, all of the Co2–Mn1 pairs at 2.78 Å, all of the Co1–Mn2 pairs at 2.81 Å and all of the Cu2–Mn1 pairs at 3.44 Å (0.5 μB on Cu)", "energy_meV_per_magnetic_atom": -14.4}, {"order": "the ground state's order (spins opposed in none of the Mn2–Mn2 pairs at 2.78 Å, half of the Co2–Mn1 pairs at 2.78 Å, all of the Co1–Mn2 pairs at 2.81 Å and all of the Cu2–Mn1 pairs at 3.44 Å)", "energy_meV_per_magnetic_atom": -12.7}, {"order": "spins opposed in all of the Mn2–Mn2 pairs at 2.78 Å, half of the Co2–Mn1 pairs at 2.78 Å, half of the Co1–Mn2 pairs at 2.81 Å and none of the Cu2–Mn1 pairs at 3.44 Å", "energy_meV_per_magnetic_atom": -5.1}, {"order": "parallel spins", "energy_meV_per_magnetic_atom": 0}]}, "ground_state": {"method": "r²SCAN+U", "program": "dft", "energy_above_hull_meV_per_atom": 175}, "notes_on_the_results": {"notes": ["By their coarse meshes of k-points, the list's energies can be several meV off.", "One compound that might be among its lowest competing phases, Cu₅Co₁₉O₃₂ (structure by analogy, space group R3m, with 56 atoms in its primitive cell), went uncalculated, so the energy above the hull may be too low.", "The magnetic order is undecided, since the lowest states are too close to rank with confidence. One of them has opposed spins and no net moment, and the values are for another. Spins are parallel out to 2.77 Å, and opposed in half of the Co2–Mn1 pairs at 2.79 Å and in all of the Co2–Co2 pairs at 2.79 Å.", "This is the lowest state found from 99 collinear starts. The list's distances and energies, per Cu or Co or Mn atom, are from rougher runs with fewer k-points, on the structure relaxed from parallel spins. With the two compared states relaxed and with the full k-points, this state lies 18.6 meV per Cu or Co or Mn atom below parallel spins. The order that is lowest in the list ends 1.0 meV per Cu or Co or Mn atom above this one. The gap depends on the order: in r²SCAN+U and on the same k-points, another state, with opposed spins and no net moment, has a gap that is 0.15 eV narrower. Started afresh on this state's own structure, with no atom moved, parallel spins lie 22 meV per Cu or Co or Mn atom above it. The list leaves out further states, from −12.4 up.", "In its magnetic order, a distortion strains the crystal by up to 1.2% and shifts atoms by up to 0.08 Å, which is averaged out in the structure that is given. Before that averaging, Cu1 has 6 O at 1.87 to 2.08 Å; Mn1 has 6 O at 1.86 to 1.92 Å; half of Mn2 has 6 O at 1.87 to 1.92 Å and half has 6 O (1 at 1.87, 4 at 1.88 and 1 at 1.93 Å).", "The electrons with a U may settle in several states, and this is the lowest that a search found in this cell.", "The crystal has moments on Cu, which has no U, and in our tests on such compounds the gap in r²SCAN+U was typically a third of HSE06's."]}}